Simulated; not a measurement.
{"formula": "BaIr2", "space_group": "P6/mmm", "property": "plasma frequency and Fermi velocity", "method": {"name": "r²SCAN", "program": "The DFT code and BoltzTraP2 26.3.1", "known_error": "In our tests on 28 metals, its plasma frequencies missed the measured ones by 13% in the median and were mostly too high, most of all in the magnets Fe and FeSn, at 1.7 and 2.6 times the measured."}, "notes": ["BoltzTraP2 interpolated the bands from 400 irreducible k-points. The sums over the Fermi surface are at 300 K, without spin–orbit coupling. The plasma frequency is Drude's, unscreened. All electrons are taken to have one mean free path λ, which isn't calculated. Correlations that make electrons heavier are left out."], "caution": "The crystal's structure or ground state is in some doubt; see the notes after the results.", "structure": {"cell": {"a": 4.232, "c": 5.011}, "sites": [["Ba", "1a", 0, 0, 0], ["Ir", "2d", "1/3", "2/3", 0.5]], "relaxed_in": "r²SCAN", "starting_structure": "a calculated one from the Alexandria database"}, "values": {"plasma_frequency_eV": 3.81, "rms_fermi_velocity_1e5_m_per_s": 3.72, "resistivity_times_mean_free_path_1e-16_ohm_m2": 14.7, "lowest_plasma_frequency_eV": 1.01, "highest_plasma_frequency_eV": 4.61, "resistivity_times_mean_free_path_along_best_axis_1e-16_ohm_m2": 10.1, "resistivity_times_mean_free_path_along_worst_axis_1e-16_ohm_m2": 145}, "ground_state": {"method": "r²SCAN", "program": "dft", "energy_above_hull_meV_per_atom": 198, "magnetic_order": "none", "kind_of_order_is_decided_in_this_method": false}, "notes_on_the_results": {"notes": ["The plasma frequency is 4.61 eV in the ab plane and 1.01 along c, with a root mean square of 3.81. On their own k-mesh, these sums have 1.04 states per eV and atom at the Fermi level.", "The resistivity times λ is 10.1 × 10⁻¹⁶ Ω m² in the ab plane and 145 along c, with a harmonic mean of 14.7.", "The remaining notes are on the crystal's structure and ground state.", "The crystal lies 198 meV per atom above another structure of this formula, one built by analogy with a form of BaIrP, in space group P4_332.", "A rougher run with a net moment of 1 μB held in the primitive cell lay 5.4 meV per atom lower, so a state with moments probably lies lower.", "In its magnetic order, a distortion strains the crystal by up to 2.6% and shifts atoms by up to 0.08 Å, which is averaged out in the structure that is given."]}, "run_times": {"this_property": ["r²SCAN single point with band energies, 3 runs (3 atoms, 576 k-points): from 11 s (bands at 180 k-points) to 16 s (bands at 320 k-points) on 4 vCPUs (AMD EPYC), summing to 40 s.", "BoltzTraP2, band interpolation and Boltzmann transport, 2 runs (3 atoms, 4 bands): 9 s (180 irreducible k-points) and 9 s (400 irreducible k-points) on 4 vCPUs (Intel Xeon).", "Together these used 3.9 vCPU-minutes."]}}